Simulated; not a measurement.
{"formula": "CdGaAsS", "space_group": "R3m", "property": "vacancy", "of": {"defect": "Cd vacancy", "charge": 0}, "method": {"name": "r²SCAN supercell, relaxed in a fixed cell", "program": "dft", "known_error": "In 25 pure metals the vacancy's energy was 0.3 eV from the measured one on average and up to 1.1 eV off, and five vacancies other than O's in compounds with a gap were 0.2 to 1.1 eV too low; no alloy or metallic compound was checked, and of magnetic compounds only two oxides, whose O vacancies were 0.3 and 0.9 eV too high."}, "notes": ["It is in a supercell of 64 atoms that repeats every 11.5 Å.", "In the compound the chemical potential of Cd is at most its element's, and wherever it is lower, the vacancy costs less by as much.", "This functional tends to spread holes that may really be localised, with a distortion and a deep level, and no starting structure was made to localise a single one.", "Only the neutral defect was calculated, though in a crystal with a gap a charged one may cost less."], "caution": "Some of these results are doubtful; see the notes after them.", "values": {"formation_energy_with_its_atom_put_in_its_element_eV": 3.13, "the_same_with_no_atom_moved_eV": 3.54, "element_as": "hcp Cd (space group P6_3/mmc)", "change_of_net_moment_muB": 0.0}, "structure": {"cell": {"a": 4.05, "c": 20.212}, "sites": [["Cd", "3a", 0, 0, 0], ["Ga", "3a", 0, 0, 0.4996], ["As", "3a", 0, 0, 0.8709], ["S", "3a", 0, 0, 0.3844]], "relaxed_in": "r²SCAN", "starting_structure": "a calculated one, made by putting other elements into a structure from the Materials Project or the Crystallography Open Database and relaxing it with the learned potential PET-OMat"}, "ground_state": {"method": "r²SCAN", "program": "dft", "energy_above_hull_meV_per_atom": 12, "magnetic_order": "none"}, "notes_on_the_results": {"notes": ["Relaxing moves the nearest atoms: 3 S by 0.19 Å inwards; 1 As by 0.29 Å inwards.", "The crystal's gap in r²SCAN is 1.00 eV, and the vacancy leaves 2.0 holes in the valence band or near it. Electrons or holes crowd the band of so small a cell, and an estimate of that, 0.23 eV, has been taken off the energy. Even so, the vacancy's energy can lie 0.5 eV from a lone one's.", "A learned potential (PET-OMat) gave DFT its first guess, and found no other low minimum by pushing the atoms around this vacancy. Two further starting structures for DFT had a new bond between two of the vacancy's anions. Those gave no clearly lower form. Also relaxed: the same site from a starting structure with bonded anions, 0.60 eV higher (its largest move is S's 1.70 Å and its shortest new contact is As–S at 2.33 Å); the same site from a starting structure with bonded anions, 1.20 eV higher (its largest move is S's 0.97 Å and its shortest new contact is S–S at 2.12 Å).", "The remaining notes are on the crystal's structure and ground state.", "At its size, the gap in r²SCAN is typically 20 to 40% too narrow, by our tests, and can be under half the real one."]}, "run_times": {"this_property": ["The learned potential PET-OMat, relaxations of a supercell with a vacancy (63 atoms, 1 defect position): 32 s on 16 vCPUs (AMD EPYC).", "r²SCAN relaxation in a fixed cell, 4 runs (2×2×2 k-mesh): from 35 s (64 atoms, 5 steps) to 68 s (63 atoms, 10 steps) on 16 vCPUs (AMD EPYC), summing to 3.3 min.", "r²SCAN single point, 8 runs (63 atoms): from 19 s (2×2×2 k-mesh) to 58 s (2×2×2 k-mesh, spin-polarised) on 16 vCPUs (AMD EPYC), summing to 5.5 min.", "r²SCAN single point (4 atoms, 128 k-points): 4 s on 4 vCPUs (AMD EPYC).", "Together these used 2.5 vCPU-hours.", "Its runs, timed or not, include those on the perfect crystal, but not any shared ones behind its element's energy."]}}